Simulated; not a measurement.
{"formula": "Au6Zn8In", "space_group": "R-3", "property": "electric field gradients and quadrupole couplings", "method": {"name": "r²SCAN", "program": "dft", "known_error": "These runs use's own PAW data, which differ from the ground state's."}, "notes": ["The gradients are for atoms at rest. Vzz is the tensor's principal value of largest size. A coupling is the size of eQVzz/h, for the isotope's tabulated quadrupole moment Q (Stone, IAEA, INDC(NDS)-0833, 2021). A site's number counts its element's sites in the structure's order.", "Spin–orbit coupling is left out, which can move the gradients at and beside Au and In. In our tests it moved some heavy elements' by next to nothing, and Bi's in Bi₂Se₃ by over half."], "caution": "Some of these results are doubtful; see the notes after them.", "values": {"sites": {"Au": {"Vzz_1e21_V_per_m2": -9.71, "asymmetry": 0.64, "Vzz_axis": "at 29° to its shortest bond (to Zn)", "isotope": "197Au", "quadrupole_coupling_size_MHz": 128, "highest_NQR_line_MHz": 68.4}, "Zn1": {"Vzz_1e21_V_per_m2": 6.89, "asymmetry": 0.0, "isotope": "67Zn", "quadrupole_coupling_size_MHz": 20.3, "highest_NQR_line_MHz": 6.1}, "Zn2": {"Vzz_1e21_V_per_m2": -4.56, "asymmetry": 0.19, "isotope": "67Zn", "quadrupole_coupling_size_MHz": 13.5, "highest_NQR_line_MHz": 4.01}, "In": {"Vzz_1e21_V_per_m2": 17.3, "asymmetry": 0.0, "isotope": "115In", "quadrupole_coupling_size_MHz": 322, "highest_NQR_line_MHz": 53.7}}}, "structure": {"cell": {"a": 7.584, "c": 16.07}, "sites": [["Au", "18f", 0.0004, 0.3461, 0.9428], ["Zn", "6c", 0, 0, 0.3338], ["Zn", "18f", 0.0009, 0.6705, 0.8819], ["In", "3a", 0, 0, 0]], "relaxed_in": "r²SCAN", "starting_structure": "a calculated one from the Alexandria database"}, "ground_state": {"method": "r²SCAN", "program": "dft", "energy_above_hull_meV_per_atom": 22, "magnetic_order": "none"}, "notes_on_the_results": {"notes": ["At Au, a coarser mesh of k-points changes the gradient by 10%.", "By Löwdin's projections in the DFT code, Au's d orbitals hold 9.76 electrons, and dxy + dx²−y² − (dxz + dyz)/2 − dz² is 0.00, with z along the axis of Vzz. These counts move charge from anions to cations, so they compare only between sites with like neighbours, and to about 0.03 electron. A positive imbalance makes Vzz more positive, but uneven p orbitals, which aren't counted, often outweigh it.", "The gradient at Au is less sure than the known error says. Those of linear gold(I) were 11 to 38% too small, and those of square-planar gold(III) up to 1.9 mm/s off, most of all where the measured one is near zero.", "At Zn1, Zn2 and In, a coarser mesh of k-points may change the gradient by up to a quarter, or by 0.04 × 10²¹ V/m² where it is small."]}, "run_times": {"this_property": ["r²SCAN single point with electric field gradients (15 atoms, 9×9×9 k-mesh): 77 s on 4 vCPUs (Intel Xeon).", "r²SCAN single point with electric field gradients on a coarser k-mesh as a check (15 atoms, 324 k-points): 32 s on 4 vCPUs (Intel Xeon).", "r²SCAN single point (15 atoms, 7×7×7 k-mesh): 18 s on 16 vCPUs (AMD EPYC).", "Together these used 12 vCPU-minutes."]}}